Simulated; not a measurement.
{"formula": "NiPdZnGa", "space_group": "P4mm", "property": "relaxed structure and formation energy", "method": {"name": "r²SCAN", "program": "dft", "known_error": "On alloys and other crystals with few anions or none in our tests, it missed measured formation enthalpies by 0.05 eV per atom and volumes by 1.5% on average. Its competing phases and elements may have used any of our builds. Put on one zero, their energies agreed within 0.13 meV per atom in nine of ten, but about one magnetic run in fifty ended in another state."}, "notes": ["A learned potential took the relaxation's first steps, and DFT finished it. No distortion of lower symmetry was looked for, except any that an order of spins or orbitals brings, so the crystal may be unstable against one.", "The hull is built from a list of measured and predicted phases of these elements, in the same method. Most of those were relaxed by a learned potential and then loosely by DFT, which in a few left the potential's cell as it was.", "In our tests the cohesive energies of 22 transition metals missed by 0.4 eV per atom on average, and a compound carries its elements' errors in proportion.", "The states at the Fermi level are averaged over about 0.1 eV.", "Our list of phases has no other structure of this formula, so none was compared."], "structure": {"cell": {"a": 2.938, "c": 6.012}, "sites": [["Ni", "1a", 0, 0, 0], ["Pd", "1a", 0, 0, 0.4879], ["Zn", "1b", 0.5, 0.5, 0.7627], ["Ga", "1b", 0.5, 0.5, 0.2201]], "relaxed_in": "r²SCAN", "before_relaxation": {"source": "a calculated one from the Alexandria database", "space_group": "P4mm", "cell": {"a": 3.043, "c": 5.843}, "sites": [["Ni", "1a", 0, 0, 0], ["Pd", "1a", 0, 0, 0.4876], ["Zn", "1b", 0.5, 0.5, 0.7613], ["Ga", "1b", 0.5, 0.5, 0.221]]}}, "values": {"formation_energy_eV_per_atom": -0.443, "energy_above_hull_meV_per_atom": 56, "cohesive_energy_eV_per_atom": 3.71, "band_gap_eV": 0.0, "states_at_fermi_level_per_eV_per_atom": 0.41, "unenhanced_sommerfeld_coefficient_mJ_per_K2_per_mol_of_atoms": 0.98, "density_g_per_cm3": 9.61, "volume_Å3_per_atom": 12.97, "magnetic_order": "none", "dimensions_of_bonding": 3, "is_polar": true, "nearest_neighbours_Å": {"Ni–Ga": 2.46, "Ni–Zn": 2.52, "Pd–Ga": 2.63}, "neighbours": {"Ni": "4 Ga at 2.46 Å, 4 Zn at 2.52 Å, 1 Pd at 2.93 Å and 4 Ni at 2.94 Å", "Pd": "4 Ga at 2.63 Å, 4 Zn at 2.65 Å, 1 Ni at 2.93 Å and 4 Pd at 2.94 Å", "Zn": "4 Ni at 2.52 Å, 4 Pd at 2.65 Å, 1 Ga at 2.75 Å and 4 Zn at 2.94 Å", "Ga": "4 Ni at 2.46 Å, 4 Pd at 2.63 Å, 1 Zn at 2.75 Å and 4 Ga at 2.94 Å"}, "lowest_mixture_of_other_formulas": [{"formula": "NiGa", "space_group": "P6/mmm", "share_of_atoms": 0.5, "formation_energy_eV_per_atom": -0.402, "structure_is_by_analogy": true}, {"formula": "PdZn", "space_group": "P4/mmm", "share_of_atoms": 0.5, "formation_energy_eV_per_atom": -0.596, "structure_is_from": "the Materials Project"}], "energy_above_that_mixture_meV_per_atom": 56}, "notes_on_the_results": {"notes": ["The formation energy is relative to ferromagnetic fcc Ni, fcc Pd (ferromagnetic in r²SCAN, unlike the real metal; the moments lower that metal by about 10 meV per Pd atom), hcp Zn and α-Ga.", "The NiGa in the mixture lies 41 meV per atom below a measured form, which is in space group Pm-3m (COD 1523760).", "No lower state came from starting with parallel or opposed spins."]}, "run_times": {"relaxation_and_ground_state": ["The learned potential PET-OMat, first guess at the structure, which DFT may not use (4 atoms): 11 s on 4 vCPUs (Intel Xeon).", "r²SCAN single point, 9 runs: from 7 s (4 atoms, 192 k-points, spin-polarised) to 26 s (8 atoms, 288 k-points, spin-polarised, light settings) on 4 vCPUs (AMD EPYC), summing to 2.2 min.", "r²SCAN relaxation (4 atoms, 648 k-points, 8 steps): 14 s on 4 vCPUs (AMD EPYC).", "r²SCAN relaxation (4 atoms, 3,872 k-points, 8 steps): 16 s on 16 vCPUs (AMD EPYC).", "r²SCAN single point with band energies (4 atoms, 968 k-points, bands at 364 k-points): 21 s on 4 vCPUs (AMD EPYC).", "Together these used 16 vCPU-minutes."]}}